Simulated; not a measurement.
{"formula": "Ba2Sr2Bi2O", "space_group": "I4/mmm", "property": "relaxed structure and formation energy", "method": {"name": "r²SCAN+rVV10", "program": "our DFT code", "known_error": "On compounds with a large volume per atom in our tests, it missed measured formation enthalpies by 0.06 eV per atom and volumes by 1.7% on average. Its competing phases and elements may have used one too. Put on one zero, their energies agreed within 0.13 meV per atom in nine of ten, but about one magnetic run in fifty ended in another state."}, "notes": ["A learned potential took the relaxation's first steps, and DFT finished it. No distortion of lower symmetry was looked for, except any that an order of spins or orbitals brings, so the crystal may be unstable against one.", "The values with spin–orbit coupling rest on a further run, with no atom moved. All the others leave it out. In our tests on six compounds, our DFT code and VASP differed by 0.01 eV per atom on average in the coupling's effect on the formation energy.", "The hull is built from a list of measured and predicted phases of these elements, in the same method. Most of those were relaxed by a learned potential and then loosely by DFT, which in a few left the potential's cell as it was.", "Without spin–orbit coupling, which lowers free atoms of Tl, Pb, Bi and Po, the cohesive energy is too high.", "Our list of phases has no other structure of this formula, so none was compared.", "Its two gaps alone don't show whether spin–orbit coupling has inverted the bands.", "Without spin–orbit coupling, the gap in r²SCAN+rVV10 of a compound of Pb, Bi or Po can be far wider than the real one, as it is in PbTe and Bi₂Te₃.", "With spin–orbit coupling a gap in r²SCAN+rVV10 is usually too narrow, unless the bands are inverted, so it needn't be nearer the real one than the gap without."], "structure": {"cell": {"a": 5.103, "c": 18.11}, "sites": [["Ba", "4e", 0, 0, 0.1662], ["Sr", "4c", 0, 0.5, 0], ["Bi", "4e", 0, 0, 0.3664], ["O", "2a", 0, 0, 0]], "relaxed_in": "r²SCAN+rVV10", "before_relaxation": {"source": "a calculated one, made by putting other elements into a structure from the Materials Project or the Crystallography Open Database and relaxing it with the learned potential PET-OMat", "space_group": "I4/mmm", "cell": {"a": 5.161, "c": 18.396}, "sites": [["Ba", "4e", 0, 0, 0.1667], ["Sr", "4c", 0, 0.5, 0], ["Bi", "4e", 0, 0, 0.3665], ["O", "2a", 0, 0, 0]]}}, "values": {"formation_energy_eV_per_atom": -1.783, "energy_above_hull_meV_per_atom": 0, "cohesive_energy_eV_per_atom": 4.11, "band_gap_eV": 0.76, "gap_is_direct": true, "least_direct_gap_eV": 0.76, "density_g_per_cm3": 6.22, "volume_Å3_per_atom": 33.68, "magnetic_order": "none", "formation_energy_with_spin_orbit_eV_per_atom": -1.767, "band_gap_with_spin_orbit_eV": 0.22, "least_direct_gap_with_spin_orbit_eV": 0.22, "dimensions_of_bonding": 3, "is_polar": false, "nearest_neighbours_Å": {"Sr–O": 2.55, "Ba–O": 3.01, "Sr–Bi": 3.52}, "neighbours": {"Ba": "1 O at 3.01 Å and 5 Bi (1 at 3.63 and 4 at 3.66 Å)", "Sr": "2 O at 2.55 Å (180° apart) and 4 Bi at 3.52 Å", "Bi": "4 Sr at 3.52 Å and 5 Ba (1 at 3.63 and 4 at 3.66 Å)", "O": "4 Sr at 2.55 Å and 2 Ba at 3.01 Å [OSr₄Ba₂ octahedron]"}, "shortest_distances_of_other_pairs_Å": {"Sr–Sr": 3.61, "Ba–Sr": 3.95}, "lowest_mixture_of_other_formulas": [{"formula": "Ba4Bi2O", "space_group": "I4mm", "share_of_atoms": 0.5, "formation_energy_eV_per_atom": -1.729, "structure_is_from": "the Materials Project"}, {"formula": "Sr4Bi2O", "space_group": "I4mm", "share_of_atoms": 0.5, "formation_energy_eV_per_atom": -1.739, "structure_is_from": "the Materials Project"}], "energy_above_that_mixture_meV_per_atom": -49}, "notes_on_the_results": {"notes": ["The formation energy is relative to bcc Ba, fcc Sr (ferromagnetic in r²SCAN+rVV10, unlike the real metal; the moments lower it by about 8 meV per atom), rhombohedral Bi and O₂ molecules.", "The relaxed crystal is itself among the listed phases, one from Alexandria.", "No moments survive from a start with parallel spins.", "The band gap is direct, at the zone-boundary point k = (0, 0, 1). Here k is in the reciprocal axes of the conventional cell."]}, "run_times": {"relaxation_and_ground_state": ["The learned potential PET-MAD, first guess at the structure, which DFT may not use (7 atoms): 13 s on 4 vCPUs (AMD EPYC).", "Our DFT code, r²SCAN+rVV10 single point, 3 runs (7 atoms): from 7 s (75 k-points) to 10 s (75 k-points, spin-polarised) on 4 vCPUs (AMD EPYC), summing to 26 s.", "Our DFT code, r²SCAN+rVV10 relaxation (7 atoms, 72 k-points, 5 steps): 11 s on 4 vCPUs (Intel Xeon 6975P-C).", "Our DFT code, r²SCAN+rVV10 single point with band energies, 2 runs (7 atoms, 100 k-points): 7 s (bands at 3 k-points) and 12 s (bands at 60 k-points) on 4 vCPUs (AMD EPYC).", "Our DFT code, r²SCAN+rVV10+SOC single point with band energies (7 atoms, 75 k-points, bands at 6 k-points): 12 s on 4 vCPUs (Intel Xeon 6975P-C).", "Our DFT code, r²SCAN+rVV10+SOC single point with band energies (7 atoms, 75 k-points, with a search for the band edges over many further k-points): 3 s on one H100 GPU.", "Together these used 5.4 vCPU-minutes and 3 s of an H100."]}}